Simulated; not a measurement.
{"formula": "Ag2InAlTe4", "space_group": "I-4", "property": "point defect", "of": {"defect": "Mg on Al's site"}, "method": {"name": "r²SCAN+rVV10 supercell at one k-point, searched from several starting structures in PBEsol, corrected for its size, and set against HSE06's band edges", "program": "VASP 6.6.1, with our DFT code for the band edges and the permittivity, and pydefect 0.10.1 for the correction", "known_error": "Twenty-four acceptors' levels were 0.26 eV from measured ones on average, and mostly too deep; formation energies were 0.5 eV off for Schottky and Frenkel pairs, nearly all in halides, and a like calculation of neutral oxygen vacancies was 0.8 eV off."}, "notes": ["Charges from +1 to −1 were calculated, in a supercell of 48 atoms whose images lie 11.9 Å apart. There, at one mean-value k-point, away from Γ, VASP relaxed six defect structures with PBEsol, and then, with r²SCAN+rVV10, the best at each charge that the defect held. A relaxation stops, often at its first step in the second functional, once it is predicted to gain under 4 meV more in the first or 8 meV in the second, and that gain is counted. One that runs out of steps may have up to 50 meV left. The size correction (after Kumagai and Oba) uses a static permittivity of 10.6 to 10.9 by axis.", "Only the nearest neighbours are listed, so longer bonds may be left out.", "The remaining notes are on the crystal's structure and ground state.", "r²SCAN+rVV10 puts Cu's and Ag's filled d levels too high, so such a compound's gap is typically 0.6 to 1.1 eV too narrow, and can close.", "With spin–orbit coupling a gap in r²SCAN+rVV10 is usually too narrow, so it needn't be nearer the real one than the gap without."], "values": {"host_band_gap_eV": 1.52, "stable_charges": [0, -1], "transition_levels": [{"charges": "0/-1", "above_valence_band_eV": 0.05, "below_conduction_band_eV": 1.48, "kind": "shallow acceptor"}], "formation_energy_with_fermi_level_at_valence_band_top_eV": {"0": 0.93, "-1": 0.97}, "formation_energy_with_fermi_level_in_mid_gap_eV": 0.21, "growth_for_these_energies": {"favours_the_defect": "most", "chemical_potentials_from_elements_at_0_K_eV": {"Mg": -1.97, "Al": -1.34}, "in_equilibrium_with": ["solid AgInTe₂ from the Materials Project", "solid Ag₂Te from the Materials Project", "solid MgTe from the Materials Project", "solid MgTe₂ from the Materials Project"]}}, "structure": {"cell": {"a": 6.407, "c": 12.401}, "sites": [["Ag", "2a", 0, 0, 0], ["Ag", "2c", 0, 0.5, 0.25], ["In", "2b", 0, 0, 0.5], ["Al", "2d", 0, 0.5, 0.75], ["Te", "8g", 0.2374, 0.2584, 0.8693]], "relaxed_in": "r²SCAN+rVV10", "starting_structure": "a calculated one, made by putting other elements into a structure from the Materials Project or the Crystallography Open Database and relaxing it with the learned potential PET-OMat"}, "ground_state": {"method": "r²SCAN+rVV10", "program": "our DFT code", "energy_above_hull_meV_per_atom": 0, "magnetic_order": "none"}, "notes_on_the_results": {"notes": ["Aligned by the mean electrostatic potential, HSE06's valence-band top lies 0.29 eV below r²SCAN+rVV10's, and its conduction-band bottom 0.15 eV above r²SCAN+rVV10's, whose gap is 1.08 eV with the supercell's settings. These values leave out spin–orbit coupling, which narrows the ground state's gap by 0.18 eV. Unless it is said below, a deep level stays put while those edges move, so its depth changes by that edge's shift.", "The level (0/−1) is shallow: no deeper state of its hole was found by a search that began in PBEsol, and a hydrogen-like model with a calculated band mass of 0.38 free-electron masses binds it by roughly 0.046 eV.", "At a charge of −1, it has 4 Te at 2.74 Å, where Al had 4 Te at 2.63 Å.", "With the Fermi level less than 0.55 eV below the conduction-band bottom its energy is below zero, so it would form until it had pushed the Fermi level back."]}, "run_times": {"this_property": ["Our DFT code, r²SCAN single point, 2 runs (8 atoms): 15 s (36 k-points) and 30 s (144 k-points) on 4 vCPUs (Intel Xeon).", "Our DFT code, r²SCAN single point with band energies, 3 runs (8 atoms): from 8 s (36 k-points, bands at 3 k-points) to 37 s (36 k-points, bands at 49 k-points) on 4 vCPUs, summing to 64 s.", "Our DFT code, HSE06 single point with band energies (8 atoms, 75 k-points, bands at 3 k-points): 99 s on 16 vCPUs (AMD EPYC).", "Our DFT code, r²SCAN DFPT Γ-point phonons, permittivity and Born charges with their ground state (8 atoms, 5×5×5 k-mesh, 7×7×7 k-mesh for the density and further k-points of its own for the field's response): 2.3 min on 16 vCPUs (AMD EPYC).", "pydefect, finite-size charge corrections, 5 runs: 2 s each on 4 vCPUs (AMD EPYC), summing to 10 s.", "Its runs, timed or not, include those on the perfect crystal, and any on an element, but not those behind its hull of competing phases."]}}